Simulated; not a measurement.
{"formula": "Cs2HBr", "space_group": "R3m", "property": "band gap", "method": {"name": "HSE06, without phonons or spin–orbit coupling, but for the values that name the coupling", "program": "dft", "known_error": "In our tests on 150 semiconductors to which it gave 1 to 4 eV, HSE06 missed the measured gap by 0.3 eV on average, and was up to about 1 eV too narrow in ionic ones."}, "notes": ["HSE06's band edges were sought on its k-mesh, at points where the ground state's bands lie at or near their edges, and where its own levels pointed to a narrower gap. So a place that symmetry doesn't fix is usually taken from those bands, and is only rough.", "Coordinates of k are in the reciprocal axes of the conventional cell."], "caution": "The crystal's structure or ground state is in some doubt; see the notes after the results.", "values": {"band_gap_eV": 3.97, "gap_type": "indirect", "valence_top_at": "near k = (0.26, 0.26, 0)", "conduction_bottom_at": "zone-boundary point k = (0, 0, 1.5)", "least_direct_gap_eV": 4.02, "least_direct_gap_at": "zone-boundary point k = (0, 0, 1.5)", "band_gap_with_spin_orbit_eV": 3.96}, "structure": {"cell": {"a": 4.655, "c": 24.571}, "sites": [["Cs", "3a", 0, 0, 0], ["Cs", "3a", 0, 0, 0.1902], ["H", "3a", 0, 0, 0.5949], ["Br", "3a", 0, 0, 0.762]], "relaxed_in": "r²SCAN+rVV10", "starting_structure": "a calculated one from the Alexandria database"}, "ground_state": {"method": "r²SCAN+rVV10", "program": "dft", "energy_above_hull_meV_per_atom": 51, "band_gap_eV": 3.26, "magnetic_order": "none"}, "notes_on_the_results": {"notes": ["The gap with spin–orbit coupling is HSE06's, less the 0.01 eV that the coupling takes from the gap in r²SCAN on this structure.", "The remaining notes are on the crystal's structure and ground state.", "Another structure of this formula, one from Alexandria in space group R-3m, lies 11 meV per atom below the crystal."]}, "run_times": {"this_property": ["HSE06 single point with band energies (4 atoms, 32 k-points, bands at 1 k-point): 5 s on 16 vCPUs (AMD EPYC).", "r²SCAN single point, 2 runs (4 atoms): 6 s (64 k-points) and 10 s (256 k-points) on 4 vCPUs (Intel Xeon).", "r²SCAN single point with band energies, 2 runs (4 atoms, 64 k-points): 7 s (bands at 14 k-points) and 9 s (bands at 49 k-points) on 4 vCPUs (Intel Xeon).", "r²SCAN+SOC single point with band energies (4 atoms, 64 k-points, with a search for the band edges over many further k-points): 8 s on 16 vCPUs (AMD EPYC).", "Together these used 5.6 vCPU-minutes.", "Of these, the runs added for a study of the band edges with spin–orbit coupling (methods run: r²SCAN, r²SCAN+SOC) used 4.3 vCPU-minutes.", "A calculation may also rest on runs that weren't added for it."]}}